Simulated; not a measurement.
{"material": "BaGa2", "space_group": "P6/mmm (191)", "method": "Plane-wave PAW DFT in our DFT code, on a perfect, fully ordered crystal, which may really be disordered, or stable only at another pressure or temperature. The main method, r²SCAN, relaxed it at 0 K within its space group, and searched its primitive cell for a lower electronic or magnetic state. Its Fermi surface is in r²SCAN, PBEsol, LAK (the meta-GGA of Lebeda, Aschebrock and Kümmel), HSE06 and r²SCAN with spin–orbit coupling, all from that structure and any moments, with no further search. Spin–orbit coupling is left out unless it's named. The interpolated bands were cut into sheets at a row of energies, for a thermal mean at 295 K, and Chambers's formula was summed over the electrons' semiclassical orbits on them, without magnetic breakdown. Except in any section on phonons, the scattering isn't calculated. Every state is assumed to have either the same mean free path λ or the same relaxation time, whose size then cancels from the weak-field Hall coefficient.", "definitions": "The Hall tensor R is that of E = (R B) × J, and is negative for electrons. Its mean is a third of its trace. The Hall density is 1/|eR|, from that mean, and counts the carriers only for a single round pocket. ρλ is the resistivity times an equal path, and its mean is that of the mean conductivity. The Hall mobility is the size of the mean R over the mean resistivity, so in an anisotropic metal it mixes directions. It's left out where the anisotropy is extreme, or puts it above the mobility for every choice of axes. The ballistic conductance is per area of the named plane. x lies along a, y in the plane of a and b, and z at right angles to both.", "tests": "Our tests, as shares of a Hall tensor's largest component (or of 0.5e-10 m³/C, if that is more), for assumed scattering: in the main method, finer meshes and sheets moved about 4,000 metals' tensors at 0 K by a median 0.3%, about one in 100 by over 10%, and the worst by 56%. Our own sum over the triangles stands in for the orbits where the usual sheets failed, where ρλ differs over tenfold between directions, or where the tensors at 0 and 295 K lie very far apart. In PBEsol, VASP with BoltzTraP2 repeated 131 cells of up to 8 atoms within a median 2.5% for equal paths and 5% for equal times, though a tenth were over about 20% off, and the worst 73%. The finer settings moved the mean transverse magnetoresistance at 100 T nm by a median 0.3% of itself and up to 20%, where it's over 0.001%. HSE06's k-mesh is twice as coarse as the others', and neither it nor the phonons' meshes were tested.", "lab_check": "Our Hall coefficients missed their lab check, which was fixed beforehand for equal paths. In 15 nonmagnetic compounds at room temperature, two of them silicides and none an aluminide, the main method's differed from the measured ones by a median 59%, with one sign wrong, and 5 of 14 elements' signs were wrong too. For equal times the compounds' differed by 57%, with no sign wrong. With the phonons' own scattering they differed by 39%, with no sign wrong, in the 14 that gave a value. Most of the measurements are of films or were read off figures, and three doubtful ones were left out. Other studies of three of our worst misses, which we looked for only afterwards, differ from those used by up to tenfold and lie nearer to ours, so these figures may overstate our errors up to twofold.", "series": ["Crystals in P6/mmm with 2 Ga and 1 X in the primitive cell: Hall coefficients", "Crystals in P6/mmm with 1 Ba and 2 X in the primitive cell: Hall coefficients"], "doubts": ["Some of these results are doubtful; see the notes after them."], "with_the_phonons'_scattering": {"method": "The linearised Boltzmann equation was solved at 295 K, at each functional's own 0 K lattice and without spin–orbit coupling, with harmonic phonons and their couplings from density-functional perturbation theory. It leaves out thermal expansion, anharmonicity, defects and all other scattering. The mean free path is ρλ over the resistivity, averaged over three axes.", "by_method": {"r²SCAN": {"Hall_coefficient_1e-10_m3_C": {"field along a": -15.3, "field along c": 22.7, "mean": -2.61}, "resistivity_uohm_cm": {"along a": 64.8, "along c": 212.0, "mean": 84.3}, "mean_free_path_nm": 3.11, "Hall_mobility_cm2_V_s": 3.1, "cell_lengths_A": [4.41, 4.41, 5.139]}, "PBEsol": {"Hall_coefficient_1e-10_m3_C": {"field along a": -13.6, "field along c": 29.9, "mean": 0.92}, "resistivity_uohm_cm": {"along a": 96.7, "along c": 219.0, "mean": 119.0}, "mean_free_path_nm": 2.08, "cell_lengths_A": [4.375, 4.375, 5.028]}, "RPBE": {"Hall_coefficient_1e-10_m3_C": {"field along a": -18.3, "field along c": 24.8, "mean": -3.94}, "resistivity_uohm_cm": {"along a": 75.5, "along c": 237.0, "mean": 97.7}, "mean_free_path_nm": 2.85, "Hall_mobility_cm2_V_s": 4.0, "cell_lengths_A": [4.522, 4.522, 5.211]}}, "the_resistivity's_lab_check": "This method missed its lab check. At room temperature the main method differed from the measured phonon-limited resistivities of 10 compounds by a factor of 1.6 on average (7 too low). Studies of one compound can differ by 70%. It differed from 16 less certain values, most of which include defects' resistance, by a factor of 1.9 on average (15 too low).", "notes_on_the_results": {"doubts": ["With the phonons' scattering, the methods disagree on the mean Hall coefficient's sign."]}}, "Hall_coefficient_at_295_K_for_assumed_scattering_1e-10_m3_C": {"r²SCAN": {"equal_mean_free_paths": {"field along a": -15.5, "field along c": 7.91, "mean": -7.67}, "equal_relaxation_times": {"field along a": -11.4, "field along c": 36.8, "mean": 4.68}}, "PBEsol": {"equal_mean_free_paths": {"field along a": -13.6, "field along c": 8.93, "mean": -6.1}, "equal_relaxation_times": {"field along a": -9.72, "field along c": 43.1, "mean": 7.88}}, "LAK": {"equal_mean_free_paths": {"field along a": -16.0, "field along c": 8.63, "mean": -7.81}, "equal_relaxation_times": {"field along a": -11.4, "field along c": 37.4, "mean": 4.88}}, "HSE06": {"equal_mean_free_paths": {"field along a": -17.5, "field along c": 10.4, "mean": -8.24}, "equal_relaxation_times": {"field along a": -12.6, "field along c": 33.2, "mean": 2.65}}, "r²SCAN with spin–orbit coupling": {"equal_mean_free_paths": {"field along a": -15.9, "field along c": 6.36, "mean": -8.46}, "equal_relaxation_times": {"field along a": -11.4, "field along c": 37.5, "mean": 4.9}}}, "its_mean_for_equal_paths": {"sign": "All 5 methods with a value have it negative, though they share that assumption.", "range_across_methods_1e-10_m3_C": 2.36, "as_percent_of_their_mean_size": 31.0, "equal_times_give_the_opposite_sign_in": ["r²SCAN", "PBEsol", "LAK", "HSE06", "r²SCAN with spin–orbit coupling"]}, "by_band_in_r²SCAN_for_equal_paths": {"about": "The bands near the Fermi level, upwards in energy, but for those with next to no part. Two that a screw axis sticks together on a face of the zone count as one.", "bands": [{"percent_of_the_conductivity": 9.4, "part_of_the_mean_Hall_coefficient_1e-10_m3_C": 1.63}, {"percent_of_the_conductivity": 32.6, "part_of_the_mean_Hall_coefficient_1e-10_m3_C": 2.16}, {"percent_of_the_conductivity": 58.0, "part_of_the_mean_Hall_coefficient_1e-10_m3_C": -11.5}]}, "magnetoresistance": {"about": "The rise of the resistivity in a field, in % and to no finer than 0.001, for equal paths. It depends only on the field times the path. A mean is over fields and currents along x, y and z. These values have no lab check.", "transverse_mean": {"r²SCAN": {"100 T nm": 1.0, "1000 T nm": 25.0}, "PBEsol": {"100 T nm": 1.1, "1000 T nm": 30.0}, "LAK": {"100 T nm": 1.1, "1000 T nm": 28.0}, "HSE06": {"100 T nm": 1.0, "1000 T nm": 23.0}, "r²SCAN with spin–orbit coupling": {"100 T nm": 1.0, "1000 T nm": 27.0}}, "longitudinal_mean": {"r²SCAN": {"100 T nm": 0.24, "1000 T nm": 8.7}, "PBEsol": {"100 T nm": 0.34, "1000 T nm": 12.0}, "LAK": {"100 T nm": 0.27, "1000 T nm": 9.6}, "HSE06": {"100 T nm": 0.21, "1000 T nm": 7.6}, "r²SCAN with spin–orbit coupling": {"100 T nm": 0.2, "1000 T nm": 7.4}}, "in_r²SCAN_at_100_T_nm": {"field along x": {"current along x": 0.24, "current along y": 0.34, "current along z": 0.97}, "field along y": {"current along x": 0.35, "current along y": 0.23, "current along z": 0.96}, "field along z": {"current along x": 1.8, "current along y": 1.8, "current along z": 0.25}}}, "Fermi_surface": {"r²SCAN": {"rho_lambda_1e-16_ohm_m2": {"along a": 20.0, "along c": 67.6, "mean": 26.2}, "mean_speed_1e5_m_s": 4.59, "ballistic_conductance_1e15_S_m2": {"(0001)": 0.134, "(10-10)": 0.334, "(11-20)": 0.331, "(10-11)": 0.29}}, "PBEsol": {"rho_lambda_1e-16_ohm_m2": {"along a": 20.2, "along c": 47.7, "mean": 25.0}, "mean_speed_1e5_m_s": 4.19, "ballistic_conductance_1e15_S_m2": {"(0001)": 0.172, "(10-10)": 0.336, "(11-20)": 0.339, "(10-11)": 0.301}}, "LAK": {"rho_lambda_1e-16_ohm_m2": {"along a": 20.5, "along c": 64.7, "mean": 26.5}, "mean_speed_1e5_m_s": 4.5, "ballistic_conductance_1e15_S_m2": {"(0001)": 0.141, "(10-10)": 0.328, "(11-20)": 0.324, "(10-11)": 0.286}}, "HSE06": {"rho_lambda_1e-16_ohm_m2": {"along a": 20.4, "along c": 78.2, "mean": 27.1}, "mean_speed_1e5_m_s": 5.31, "ballistic_conductance_1e15_S_m2": {"(0001)": 0.118, "(10-10)": 0.326, "(11-20)": 0.322, "(10-11)": 0.281}}, "r²SCAN with spin–orbit coupling": {"rho_lambda_1e-16_ohm_m2": {"along a": 20.3, "along c": 69.7, "mean": 26.6}, "mean_speed_1e5_m_s": 4.54, "ballistic_conductance_1e15_S_m2": {"(0001)": 0.13, "(10-10)": 0.329, "(11-20)": 0.325, "(10-11)": 0.285}}}, "at_0_K": {"Hall_coefficient_1e-10_m3_C": {"r²SCAN": {"equal_mean_free_paths": {"field along a": -15.2, "field along c": 6.77, "mean": -7.85}, "equal_relaxation_times": {"field along a": -11.7, "field along c": 36.4, "mean": 4.35}}}, "largest_change_of_a_component_with_finer_meshes_and_sheets_in_r²SCAN": {"equal_mean_free_paths": {"1e-10_m3_C": 0.083, "percent_of_the_largest_component": 0.5}, "equal_relaxation_times": {"1e-10_m3_C": 0.098, "percent_of_the_largest_component": 0.3}}}, "second_code": {"method": "VASP 6.6.1's PBEsol bands on the same structure, interpolated by BoltzTraP2 and summed at 295 K by our own code. That interpolation converges slowly where bands cross, so its values on a coarser mesh are given too.", "Hall_coefficient_1e-10_m3_C_from_3906_distinct_k_points": {"equal_mean_free_paths": {"field along a": -13.6, "field along c": 8.87, "mean": -6.12}, "equal_relaxation_times": {"field along a": -9.64, "field along c": 42.4, "mean": 7.71}}, "Hall_coefficient_1e-10_m3_C_from_1778_distinct_k_points": {"equal_mean_free_paths": {"field along a": -13.5, "field along c": 8.78, "mean": -6.07}, "equal_relaxation_times": {"field along a": -9.62, "field along c": 41.9, "mean": 7.56}}, "largest_difference_from_dft's_PBEsol_as_percent_of_its_largest_component": {"equal_mean_free_paths": 0.4, "equal_relaxation_times": 1.6}}, "copper_calculated_likewise": {"Hall_coefficient_at_295_K_1e-10_m3_C": {"with_the_phonons'_scattering": {"r²SCAN": -0.399, "PBEsol": -0.389, "RPBE": -0.477}, "equal_mean_free_paths": {"r²SCAN": -0.357, "PBEsol": -0.358, "LAK": -0.35, "HSE06": -0.375}, "equal_relaxation_times": {"r²SCAN": -0.452, "PBEsol": -0.453, "LAK": -0.444, "HSE06": -0.472}}, "transverse_magnetoresistance_at_100_T_nm_percent": {"r²SCAN": 0.027, "PBEsol": 0.027, "LAK": 0.027, "HSE06": 0.028}}, "structure_in_r²SCAN": {"conventional_cell": {"lengths_A": [4.4096, 4.4096, 5.139], "angles_deg": [90.0, 90.0, 120.0]}, "primitive_vectors_A": [[4.4096, 0.0, 0.0], [-2.2048, 3.8188, 0.0], [0.0, 0.0, 5.139]], "fractional_sites": [["Ba", 0.0, 0.0, 0.0], ["Ga", 0.3333, 0.6667, 0.5], ["Ga", 0.6667, 0.3333, 0.5]]}, "notes_on_the_results": {"doubts": ["The mean Hall coefficient's sign depends on the scattering: r²SCAN's for equal paths is the opposite of that for equal times and the phonons' own scattering in PBEsol, and so may be wrong.", "In r²SCAN its ρλ differs 3.4-fold between directions, so a polycrystal's Hall coefficient can lie far from this mean."]}, "run_times": ["r²SCAN relaxation of the crystal, with a search for lower electronic states, in our DFT code (3 atoms): 43 s on 32 vCPUs (Intel Xeon).", "r²SCAN Fermi sheets at 295 K, with their orbits in a magnetic field, in our DFT code (3 atoms): 81 s on 16 vCPUs (Intel Xeon).", "r²SCAN Fermi sheets at 0 K, with their orbits in a magnetic field, in our DFT code, 2 runs (3 atoms): 16 to 20 s each on 16 vCPUs (AMD EPYC, Intel Xeon).", "PBEsol Fermi sheets at 295 K, with their orbits in a magnetic field, in our DFT code (3 atoms): 81 s on 16 vCPUs (Intel Xeon).", "LAK Fermi sheets at 295 K, with their orbits in a magnetic field, in our DFT code (3 atoms): 84 s on 16 vCPUs (Intel Xeon).", "HSE06 Fermi sheets at 295 K, with their orbits in a magnetic field, in our DFT code (3 atoms): 65 s on 16 vCPUs (Intel Xeon).", "r²SCAN with spin–orbit coupling Fermi sheets at 295 K, with their orbits in a magnetic field, in our DFT code (3 atoms): 63 s on 16 vCPUs (Intel Xeon).", "r²SCAN phonons and their Hall coefficient, in our DFT code (3 atoms): 251 s on 32 vCPUs (AMD EPYC).", "PBEsol relaxation of the crystal, with a search for lower electronic states, in our DFT code (3 atoms): 26 s on 32 vCPUs (Intel Xeon).", "PBEsol phonons and their Hall coefficient, in our DFT code (3 atoms): 554 s on 32 vCPUs (Intel Xeon).", "RPBE relaxation of the crystal, with a search for lower electronic states, in our DFT code (3 atoms): 25 s on 32 vCPUs (AMD EPYC).", "RPBE phonons and their Hall coefficient, in our DFT code (3 atoms): 305 s on 32 vCPUs (AMD EPYC 9755)."]}